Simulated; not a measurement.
{"material": "amorphous Hf₀.₈Zr₀.₂O₁.₂₂N₀.₅₂ on GaN", "family": "amorphous insulators on GaN and silicon carbide", "design": {"channel": "GaN", "host": "Hf", "guest": "Zr", "share": 0.2, "nitrogen": 0.3}, "what": "one periodic stack of amorphous Hf₀.₈Zr₀.₂O₁.₂₂N₀.₅₂ and GaN(0001), with two interfaces", "formula": "Ga120Hf32Zr8H18N144O53", "method": "Quenched from the melt with the learned potential PET-MAD, and partly relaxed in r²SCAN with the channel's inner planes held. The barriers use this stack's line-up, HSE06 edges for the channel, and dielectric-dependent PBE0 edges for the vibrating glass. The channel is two mirrored halves, whose backs are capped with hydrogen and face each other across a gap.", "check_against_measurements": {"summary": "Barriers for holes were compared with 18 photoemission values from three groups, mostly of simple oxides on GaN. A change of insulator within one group's values was 0.63 eV off, against 1.03 eV for predicting no change, but among the metal oxides alone it was hardly better than predicting no change. Barriers for electrons failed the same check (1.6 eV off, no better than no change), and oxynitrides, the interface's own dipole and the other properties are unchecked.", "properties": {"barrier for holes": {"bar": "missed, with an error in a change of 0.63 eV, where 0.5 was allowed and predicting no change gives 1.03", "least_change_taken_as_resolved": "0.65 eV"}}, "failed": {"barrier for electrons": "an error in a change of 1.63 eV, against a bar of 0.50 and 1.60 for predicting no change"}}, "known_limit": "Against 12 measured cases on GaN and SiC, ten of this method's conduction edges were within about 0.8 eV, as often high as low. MgO's was about 3 eV too low, and that of an oxide of Al and Ti 1.5 eV too high. So a change in the barrier for electrons between insulators was no better than predicting none.", "caveats": ["By our own rule, a cell is partly crystallised if its cations' strongest Bragg peak is over half a perfect crystal's. Glassy ones have 0.15 to 0.4 of it, and some lie between.", "The hybrid's gaps of these glasses can miss those of real films by about 2 eV either way. Silica's is 9.9 eV against a measured 8.9 (Afanas'ev and Stesmans, 2000), and MgO's barriers on GaN are 2.3 eV for holes and 0.1 for electrons, against a measured 1.2 and 2.8 (Supardan and colleagues, 2019)."], "against_photoemission": "This very pair wasn't compared. In the check's HfO₂ on GaN, the barrier for holes is 0.31 eV above the median of 2 series of measurements (whose values span 1.3 eV). Nitrogen moves the valence edge, and this design may miss by another amount.", "quench_ps": 13.8, "partly_crystallised": false, "strongest_bragg_peak_of_the_cations": 0.308, "barriers_ev": {"electrons": 1.188, "holes": -0.022}, "r2scan_gap_at_one_k_point_ev": 2.024, "largest_force_left_ev_angstrom": 0.092, "structure_from_learned_potential": {"lattice_angstrom": [[9.567, 5.524, 0.0], [-9.567, 5.524, 0.0], [0.0, 0.0, 44.53]], "sites_fractional": [["Ga", 0.0018, 0.5, 0.6304], ["Ga", 0.1691, 0.8352, 0.63], ["Ga", 0.9989, 0.0005, 0.626], ["Ga", 0.1646, 0.3282, 0.6282], ["Ga", 0.3322, 0.6663, 0.6305], ["Ga", 0.3366, 0.1644, 0.6284], ["Ga", 0.5009, 0.4989, 0.6298], ["Ga", 0.6631, 0.8306, 0.6302], ["Ga", 0.499, 0.9983, 0.6315], ["Ga", 0.6681, 0.3342, 0.632], ["Ga", 0.8341, 0.6675, 0.6298], ["Ga", 0.831, 0.1603, 0.6308], ["N", 0.1655, 0.6662, 0.6158], ["N", 0.3351, 0.9975, 0.6148], ["N", 0.1695, 0.1663, 0.6142], ["N", 0.3324, 0.4986, 0.6163], ["N", 0.4976, 0.8318, 0.6159], ["N", 0.505, 0.3356, 0.6152], ["N", 0.6669, 0.6658, 0.6162], ["N", 0.8283, 0.9958, 0.6146], ["N", 0.6669, 0.1667, 0.6172], ["N", 0.8345, 0.4998, 0.6168], ["N", 0.0006, 0.8316, 0.6154], ["N", 0.9972, 0.3299, 0.6166], ["Ga", 0.1667, 0.6668, 0.5719], ["Ga", 0.3338, 0.9993, 0.5715], ["Ga", 0.1678, 0.1671, 0.5707], ["Ga", 0.3336, 0.5003, 0.5719], ["Ga", 0.4996, 0.8334, 0.572], ["Ga", 0.5014, 0.3341, 0.5717], ["Ga", 0.6668, 0.6668, 0.5719], ["Ga", 0.8318, 0.9995, 0.5711], ["Ga", 0.6664, 0.1668, 0.5726], ["Ga", 0.8331, 0.4995, 0.5723], ["Ga", 0.0004, 0.8325, 0.5714], ["Ga", 0.9991, 0.3327, 0.5719], ["N", 0.0, 0.5, 0.5574], ["N", 0.1667, 0.8333, 0.5574], ["N", 0.0, 0.0, 0.5574], ["N", 0.1667, 0.3333, 0.5574], ["N", 0.3333, 0.6667, 0.5574], ["N", 0.3333, 0.1667, 0.5574], ["N", 0.5, 0.5, 0.5574], ["N", 0.6667, 0.8333, 0.5574], ["N", 0.5, 0.0, 0.5574], ["N", 0.6667, 0.3333, 0.5574], ["N", 0.8333, 0.6667, 0.5574], ["N", 0.8333, 0.1667, 0.5574], ["Ga", 0.0, 0.5, 0.5134], ["Ga", 0.1667, 0.8333, 0.5134], ["Ga", 0.0, 0.0, 0.5134], ["Ga", 0.1667, 0.3333, 0.5134], ["Ga", 0.3333, 0.6667, 0.5134], ["Ga", 0.3333, 0.1667, 0.5134], ["Ga", 0.5, 0.5, 0.5134], ["Ga", 0.6667, 0.8333, 0.5134], ["Ga", 0.5, 0.0, 0.5134], ["Ga", 0.6667, 0.3333, 0.5134], ["Ga", 0.8333, 0.6667, 0.5134], ["Ga", 0.8333, 0.1667, 0.5134], ["N", 0.1667, 0.6667, 0.4991], ["N", 0.3333, 1.0, 0.4991], ["N", 0.1667, 0.1667, 0.4991], ["N", 0.3333, 0.5, 0.4991], ["N", 0.5, 0.8333, 0.4991], ["N", 0.5, 0.3333, 0.4991], ["N", 0.6667, 0.6667, 0.4991], ["N", 0.8333, 1.0, 0.4991], ["N", 0.6667, 0.1667, 0.4991], ["N", 0.8333, 0.5, 0.4991], ["N", 0.0, 0.8333, 0.4991], ["N", 1.0, 0.3333, 0.4991], ["Ga", 0.1667, 0.6667, 0.4551], ["Ga", 0.3333, 1.0, 0.4551], ["Ga", 0.1667, 0.1667, 0.4551], ["Ga", 0.3333, 0.5, 0.4551], ["Ga", 0.5, 0.8333, 0.4551], ["Ga", 0.5, 0.3333, 0.4551], ["Ga", 0.6667, 0.6667, 0.4551], ["Ga", 0.8333, 1.0, 0.4551], ["Ga", 0.6667, 0.1667, 0.4551], ["Ga", 0.8333, 0.5, 0.4551], ["Ga", 0.0, 0.8333, 0.4551], ["Ga", 1.0, 0.3333, 0.4551], ["N", 0.0, 0.5, 0.4407], ["N", 0.1667, 0.8333, 0.4407], ["N", 0.0, 0.0, 0.4407], ["N", 0.1667, 0.3333, 0.4407], ["N", 0.3333, 0.6667, 0.4407], ["N", 0.3333, 0.1667, 0.4407], ["N", 0.5, 0.5, 0.4407], ["N", 0.6667, 0.8333, 0.4407], ["N", 0.5, 0.0, 0.4407], ["N", 0.6667, 0.3333, 0.4407], ["N", 0.8333, 0.6667, 0.4407], ["N", 0.8333, 0.1667, 0.4407], ["Ga", 0.0, 0.5, 0.3968], ["Ga", 0.1667, 0.8333, 0.3968], ["Ga", 0.0, 0.0, 0.3968], ["Ga", 0.1667, 0.3333, 0.3968], ["Ga", 0.3333, 0.6667, 0.3968], ["Ga", 0.3333, 0.1667, 0.3968], ["Ga", 0.5, 0.5, 0.3968], ["Ga", 0.6667, 0.8333, 0.3968], ["Ga", 0.5, 0.0, 0.3968], ["Ga", 0.6667, 0.3333, 0.3968], ["Ga", 0.8333, 0.6667, 0.3968], ["Ga", 0.8333, 0.1667, 0.3968], ["N", 0.1667, 0.6667, 0.3824], ["N", 0.3333, 1.0, 0.3824], ["N", 0.1667, 0.1667, 0.3824], ["N", 0.3333, 0.5, 0.3824], ["N", 0.5, 0.8333, 0.3824], ["N", 0.5, 0.3333, 0.3824], ["N", 0.6667, 0.6667, 0.3824], ["N", 0.8333, 1.0, 0.3824], ["N", 0.6667, 0.1667, 0.3824], ["N", 0.8333, 0.5, 0.3824], ["N", 0.0, 0.8333, 0.3824], ["N", 1.0, 0.3333, 0.3824], ["H", 0.3333, 1.0, 0.3595], ["H", 0.1667, 0.1667, 0.3595], ["H", 0.3333, 0.5, 0.3595], ["H", 0.5, 0.8333, 0.3595], ["H", 0.6667, 0.6667, 0.3595], ["H", 0.6667, 0.1667, 0.3595], ["H", 0.8333, 0.5, 0.3595], ["H", 0.0, 0.8333, 0.3595], ["H", 1.0, 0.3333, 0.3595], ["Ga", 0.9958, 0.4974, 0.9963], ["Ga", 0.1669, 0.8332, 0.9984], ["Ga", 0.9996, 0.0008, 0.0007], ["Ga", 0.166, 0.3359, 0.0004], ["Ga", 0.3307, 0.6638, 0.999], ["Ga", 0.3365, 0.1623, 0.0013], ["Ga", 0.4996, 0.5045, 0.001], ["Ga", 0.6661, 0.8341, 0.9988], ["Ga", 0.5027, 0.9967, 0.0038], ["Ga", 0.6631, 0.3364, 0.002], ["Ga", 0.833, 0.6648, 0.9983], ["Ga", 0.8281, 0.1666, 0.0016], ["N", 0.1631, 0.6641, 0.0124], ["N", 0.3322, 0.9958, 0.0148], ["N", 0.1691, 0.1678, 0.0131], ["N", 0.3312, 0.4995, 0.0147], ["N", 0.4979, 0.826, 0.0151], ["N", 0.4955, 0.3341, 0.0145], ["N", 0.6689, 0.6688, 0.0143], ["N", 0.8329, 0.0011, 0.0142], ["N", 0.6633, 0.1696, 0.0162], ["N", 0.8344, 0.5002, 0.0142], ["N", 0.0015, 0.8345, 0.0136], ["N", 0.9985, 0.334, 0.0136], ["Ga", 0.166, 0.666, 0.0572], ["Ga", 0.3324, 0.9987, 0.0588], ["Ga", 0.1669, 0.1669, 0.0582], ["Ga", 0.3334, 0.5004, 0.0585], ["Ga", 0.4998, 0.8312, 0.0586], ["Ga", 0.4996, 0.3338, 0.0587], ["Ga", 0.6678, 0.6675, 0.058], ["Ga", 0.8329, 0.9997, 0.0583], ["Ga", 0.6666, 0.1675, 0.0594], ["Ga", 0.8346, 0.5008, 0.058], ["Ga", 0.0003, 0.833, 0.0578], ["Ga", 0.9999, 0.3343, 0.0579], ["N", 0.0, 0.5, 0.0727], ["N", 0.1667, 0.8333, 0.0727], ["N", 0.0, 0.0, 0.0727], ["N", 0.1667, 0.3333, 0.0727], ["N", 0.3333, 0.6667, 0.0727], ["N", 0.3333, 0.1667, 0.0727], ["N", 0.5, 0.5, 0.0727], ["N", 0.6667, 0.8333, 0.0727], ["N", 0.5, 0.0, 0.0727], ["N", 0.6667, 0.3333, 0.0727], ["N", 0.8333, 0.6667, 0.0727], ["N", 0.8333, 0.1667, 0.0727], ["Ga", 0.0, 0.5, 0.1166], ["Ga", 0.1667, 0.8333, 0.1166], ["Ga", 0.0, 0.0, 0.1166], ["Ga", 0.1667, 0.3333, 0.1166], ["Ga", 0.3333, 0.6667, 0.1166], ["Ga", 0.3333, 0.1667, 0.1166], ["Ga", 0.5, 0.5, 0.1166], ["Ga", 0.6667, 0.8333, 0.1166], ["Ga", 0.5, 0.0, 0.1166], ["Ga", 0.6667, 0.3333, 0.1166], ["Ga", 0.8333, 0.6667, 0.1166], ["Ga", 0.8333, 0.1667, 0.1166], ["N", 0.1667, 0.6667, 0.131], ["N", 0.3333, 1.0, 0.131], ["N", 0.1667, 0.1667, 0.131], ["N", 0.3333, 0.5, 0.131], ["N", 0.5, 0.8333, 0.131], ["N", 0.5, 0.3333, 0.131], ["N", 0.6667, 0.6667, 0.131], ["N", 0.8333, 1.0, 0.131], ["N", 0.6667, 0.1667, 0.131], ["N", 0.8333, 0.5, 0.131], ["N", 0.0, 0.8333, 0.131], ["N", 1.0, 0.3333, 0.131], ["Ga", 0.1667, 0.6667, 0.175], ["Ga", 0.3333, 1.0, 0.175], ["Ga", 0.1667, 0.1667, 0.175], ["Ga", 0.3333, 0.5, 0.175], ["Ga", 0.5, 0.8333, 0.175], ["Ga", 0.5, 0.3333, 0.175], ["Ga", 0.6667, 0.6667, 0.175], ["Ga", 0.8333, 1.0, 0.175], ["Ga", 0.6667, 0.1667, 0.175], ["Ga", 0.8333, 0.5, 0.175], ["Ga", 0.0, 0.8333, 0.175], ["Ga", 1.0, 0.3333, 0.175], ["N", 0.0, 0.5, 0.1893], ["N", 0.1667, 0.8333, 0.1893], ["N", 0.0, 0.0, 0.1893], ["N", 0.1667, 0.3333, 0.1893], ["N", 0.3333, 0.6667, 0.1893], ["N", 0.3333, 0.1667, 0.1893], ["N", 0.5, 0.5, 0.1893], ["N", 0.6667, 0.8333, 0.1893], ["N", 0.5, 0.0, 0.1893], ["N", 0.6667, 0.3333, 0.1893], ["N", 0.8333, 0.6667, 0.1893], ["N", 0.8333, 0.1667, 0.1893], ["Ga", 0.0, 0.5, 0.2333], ["Ga", 0.1667, 0.8333, 0.2333], ["Ga", 0.0, 0.0, 0.2333], ["Ga", 0.1667, 0.3333, 0.2333], ["Ga", 0.3333, 0.6667, 0.2333], ["Ga", 0.3333, 0.1667, 0.2333], ["Ga", 0.5, 0.5, 0.2333], ["Ga", 0.6667, 0.8333, 0.2333], ["Ga", 0.5, 0.0, 0.2333], ["Ga", 0.6667, 0.3333, 0.2333], ["Ga", 0.8333, 0.6667, 0.2333], ["Ga", 0.8333, 0.1667, 0.2333], ["N", 0.1667, 0.6667, 0.2477], ["N", 0.3333, 1.0, 0.2477], ["N", 0.1667, 0.1667, 0.2477], ["N", 0.3333, 0.5, 0.2477], ["N", 0.5, 0.8333, 0.2477], ["N", 0.5, 0.3333, 0.2477], ["N", 0.6667, 0.6667, 0.2477], ["N", 0.8333, 1.0, 0.2477], ["N", 0.6667, 0.1667, 0.2477], ["N", 0.8333, 0.5, 0.2477], ["N", 0.0, 0.8333, 0.2477], ["N", 1.0, 0.3333, 0.2477], ["H", 0.3333, 1.0, 0.2706], ["H", 0.1667, 0.1667, 0.2706], ["H", 0.3333, 0.5, 0.2706], ["H", 0.5, 0.8333, 0.2706], ["H", 0.6667, 0.6667, 0.2706], ["H", 0.6667, 0.1667, 0.2706], ["H", 0.8333, 0.5, 0.2706], ["H", 0.0, 0.8333, 0.2706], ["H", 1.0, 0.3333, 0.2706], ["O", 0.9982, 0.0078, 0.6668], ["N", 0.5024, 0.9955, 0.6746], ["N", 0.9708, 0.8135, 0.9006], ["Hf", 0.0587, 0.1871, 0.8003], ["N", 0.656, 0.6592, 0.9078], ["Hf", 0.3239, 0.7373, 0.8794], ["O", 0.3169, 0.9701, 0.889], ["N", 0.6764, 0.8511, 0.9559], ["Hf", 0.391, 0.9994, 0.9339], ["O", 0.2171, 0.6543, 0.7251], ["O", 0.3317, 0.1346, 0.9575], ["O", 0.1471, 0.8483, 0.8365], ["Hf", 0.8462, 0.8389, 0.9365], ["O", 0.7892, 0.1707, 0.9615], ["Hf", 0.9878, 0.1353, 0.7011], ["O", 0.0176, 0.9834, 0.7839], ["Hf", 0.6473, 0.9379, 0.8191], ["O", 0.1849, 0.8389, 0.9552], ["Hf", 0.1308, 0.9607, 0.8721], ["O", 0.6383, 0.8135, 0.6719], ["Hf", 0.2185, 0.0521, 0.7604], ["N", 0.641, 0.7853, 0.7874], ["O", 0.1172, 0.3475, 0.8957], ["O", 0.8356, 0.6702, 0.6726], ["O", 0.1768, 0.851, 0.672], ["N", 0.1469, 0.6497, 0.9032], ["O", 0.3923, 0.5516, 0.789], ["Hf", 0.5219, 0.0851, 0.7633], ["O", 0.4966, 0.4988, 0.6723], ["O", 0.8035, 0.9518, 0.901], ["N", 0.5833, 0.146, 0.915], ["O", 0.4973, 0.8447, 0.7244], ["O", 0.3047, 0.6593, 0.6718], ["Hf", 0.0665, 0.4985, 0.8173], ["Hf", 0.6614, 0.9815, 0.699], ["Hf", 0.7581, 0.4941, 0.7691], ["N", 0.5632, 0.4365, 0.7889], ["O", 0.2782, 0.4234, 0.7237], ["O", 0.5081, 0.5294, 0.9593], ["Hf", 0.273, 0.3244, 0.8742], ["O", 0.1581, 0.3156, 0.6714], ["Zr", 0.3389, 0.3205, 0.6918], ["O", 0.0925, 0.2548, 0.8421], ["N", 0.4914, 0.8626, 0.909], ["N", 0.0283, 0.3443, 0.7851], ["Hf", 0.3042, 0.8555, 0.8094], ["Hf", 0.1649, 0.4897, 0.6982], ["N", 0.5838, 0.2722, 0.8481], ["Hf", 0.541, 0.0932, 0.871], ["Zr", 0.7678, 0.4501, 0.8571], ["Hf", 0.0777, 0.6559, 0.756], ["O", 0.5083, 0.9778, 0.9632], ["N", 0.9548, 0.5795, 0.7979], ["Hf", 0.8697, 0.2732, 0.7539], ["Hf", 0.7861, 0.7866, 0.8722], ["N", 0.3795, 0.0797, 0.7938], ["N", 0.119, 0.0735, 0.7211], ["Hf", 0.684, 0.0154, 0.9281], ["Zr", 0.5973, 0.4706, 0.9279], ["O", 0.8367, 0.7125, 0.7738], ["Hf", 0.8526, 0.5149, 0.6983], ["Zr", 0.0189, 0.8812, 0.6975], ["O", 0.0139, 0.0167, 0.9573], ["Zr", 0.9245, 0.2338, 0.8683], ["Zr", 0.8233, 0.8955, 0.7628], ["Hf", 0.3265, 0.8425, 0.6992], ["N", 0.3595, 0.0074, 0.7296], ["O", 0.8449, 0.2169, 0.9081], ["O", 0.3514, 0.5803, 0.8969], ["O", 0.7175, 0.0892, 0.854], ["O", 0.654, 0.3608, 0.9601], ["O", 0.2719, 0.16, 0.85], ["N", 0.5041, 0.9217, 0.7862], ["O", 0.8331, 0.0729, 0.7358], ["O", 0.24, 0.6565, 0.8376], ["Hf", 0.4, 0.4157, 0.7596], ["O", 0.4479, 0.9113, 0.8446], ["O", 0.3235, 0.6328, 0.9569], ["O", 0.71, 0.5311, 0.7255], ["O", 0.1701, 0.3343, 0.9576], ["O", 0.252, 0.6889, 0.781], ["O", 0.4239, 0.437, 0.843], ["O", 0.7666, 0.4573, 0.9033], ["O", 0.8344, 0.059, 0.7973], ["O", 0.4417, 0.2937, 0.7271], ["O", 0.3899, 0.3396, 0.9112], ["O", 0.7007, 0.2736, 0.7759], ["Zr", 0.5738, 0.6022, 0.817], ["O", 0.0138, 0.7198, 0.7198], ["Hf", 0.426, 0.2573, 0.8185], ["Hf", 0.5076, 0.1718, 0.6974], ["N", 0.9023, 0.4662, 0.7397], ["O", 0.6567, 0.15, 0.7241], ["O", 0.1416, 0.122, 0.8981], ["O", 0.625, 0.78, 0.8469], ["N", 0.7723, 0.6324, 0.8392], ["Hf", 0.4544, 0.7297, 0.764], ["Hf", 0.1622, 0.4989, 0.9278], ["Hf", 0.0218, 0.6916, 0.931], ["O", 0.9575, 0.919, 0.8444], ["O", 0.0027, 0.3146, 0.7168], ["O", 0.6876, 0.3449, 0.6752], ["N", 0.3685, 0.1808, 0.6694], ["N", 0.8255, 0.8535, 0.7167], ["N", 0.924, 0.4007, 0.8509], ["Hf", 0.79, 0.3272, 0.9358], ["O", 0.5263, 0.6224, 0.7359], ["N", 0.9875, 0.4883, 0.9521], ["Zr", 0.658, 0.6688, 0.7017], ["O", 0.0045, 0.4991, 0.673], ["Hf", 0.9624, 0.7774, 0.8115], ["Hf", 0.5034, 0.6949, 0.9306], ["Hf", 0.1936, 0.1832, 0.9396], ["N", 0.8502, 0.6757, 0.9563], ["N", 0.2554, 0.2405, 0.7826], ["O", 0.1385, 0.8452, 0.7771], ["O", 0.826, 0.1188, 0.6723]]}, "structure_after_r2scan": {"lattice_angstrom": [[9.567, 5.524, 0.0], [-9.567, 5.524, 0.0], [0.0, 0.0, 44.53]], "sites_fractional": [["Ga", 0.0017, 0.5003, 0.6307], ["Ga", 0.1687, 0.8351, 0.6302], ["Ga", 0.9987, 0.0002, 0.6265], ["Ga", 0.1641, 0.3285, 0.6281], ["Ga", 0.332, 0.6662, 0.6307], ["Ga", 0.3362, 0.1646, 0.6288], ["Ga", 0.5013, 0.4994, 0.6294], ["Ga", 0.6632, 0.8312, 0.6307], ["Ga", 0.4981, 0.9983, 0.6319], ["Ga", 0.668, 0.3342, 0.6321], ["Ga", 0.834, 0.6675, 0.6301], ["Ga", 0.8306, 0.1604, 0.631], ["N", 0.1654, 0.6663, 0.6158], ["N", 0.3346, 0.9977, 0.6149], ["N", 0.1689, 0.1663, 0.6143], ["N", 0.3322, 0.4987, 0.6161], ["N", 0.4978, 0.832, 0.616], ["N", 0.5052, 0.3358, 0.6152], ["N", 0.6673, 0.6669, 0.6161], ["N", 0.8286, 0.9961, 0.6147], ["N", 0.6668, 0.1667, 0.6172], ["N", 0.8344, 0.4999, 0.6168], ["N", 0.0005, 0.8318, 0.6155], ["N", 0.9968, 0.3301, 0.6165], ["Ga", 0.1666, 0.6668, 0.5721], ["Ga", 0.3339, 0.9994, 0.5717], ["Ga", 0.1677, 0.167, 0.571], ["Ga", 0.3336, 0.5005, 0.5719], ["Ga", 0.4996, 0.8336, 0.5723], ["Ga", 0.5014, 0.3339, 0.5718], ["Ga", 0.6669, 0.6671, 0.572], ["Ga", 0.8318, 0.9994, 0.5714], ["Ga", 0.6663, 0.1666, 0.5728], ["Ga", 0.8331, 0.4995, 0.5724], ["Ga", 0.0004, 0.8325, 0.5717], ["Ga", 0.9989, 0.3327, 0.5721], ["N", 0.0, 0.5, 0.5574], ["N", 0.1667, 0.8333, 0.5574], ["N", 0.0, 0.0, 0.5574], ["N", 0.1667, 0.3333, 0.5574], ["N", 0.3333, 0.6667, 0.5574], ["N", 0.3333, 0.1667, 0.5574], ["N", 0.5, 0.5, 0.5574], ["N", 0.6667, 0.8333, 0.5574], ["N", 0.5, 0.0, 0.5574], ["N", 0.6667, 0.3333, 0.5574], ["N", 0.8333, 0.6667, 0.5574], ["N", 0.8333, 0.1667, 0.5574], ["Ga", 0.0, 0.5, 0.5134], ["Ga", 0.1667, 0.8333, 0.5134], ["Ga", 0.0, 0.0, 0.5134], ["Ga", 0.1667, 0.3333, 0.5134], ["Ga", 0.3333, 0.6667, 0.5134], ["Ga", 0.3333, 0.1667, 0.5134], ["Ga", 0.5, 0.5, 0.5134], ["Ga", 0.6667, 0.8333, 0.5134], ["Ga", 0.5, 0.0, 0.5134], ["Ga", 0.6667, 0.3333, 0.5134], ["Ga", 0.8333, 0.6667, 0.5134], ["Ga", 0.8333, 0.1667, 0.5134], ["N", 0.1667, 0.6667, 0.4991], ["N", 0.3333, 1.0, 0.4991], ["N", 0.1667, 0.1667, 0.4991], ["N", 0.3333, 0.5, 0.4991], ["N", 0.5, 0.8333, 0.4991], ["N", 0.5, 0.3333, 0.4991], ["N", 0.6667, 0.6667, 0.4991], ["N", 0.8333, 1.0, 0.4991], ["N", 0.6667, 0.1667, 0.4991], ["N", 0.8333, 0.5, 0.4991], ["N", 0.0, 0.8333, 0.4991], ["N", 1.0, 0.3333, 0.4991], ["Ga", 0.1667, 0.6667, 0.4551], ["Ga", 0.3333, 1.0, 0.4551], ["Ga", 0.1667, 0.1667, 0.4551], ["Ga", 0.3333, 0.5, 0.4551], ["Ga", 0.5, 0.8333, 0.4551], ["Ga", 0.5, 0.3333, 0.4551], ["Ga", 0.6667, 0.6667, 0.4551], ["Ga", 0.8333, 1.0, 0.4551], ["Ga", 0.6667, 0.1667, 0.4551], ["Ga", 0.8333, 0.5, 0.4551], ["Ga", 0.0, 0.8333, 0.4551], ["Ga", 1.0, 0.3333, 0.4551], ["N", 0.0, 0.5, 0.4407], ["N", 0.1667, 0.8333, 0.4407], ["N", 0.0, 0.0, 0.4407], ["N", 0.1667, 0.3333, 0.4407], ["N", 0.3333, 0.6667, 0.4407], ["N", 0.3333, 0.1667, 0.4407], ["N", 0.5, 0.5, 0.4407], ["N", 0.6667, 0.8333, 0.4407], ["N", 0.5, 0.0, 0.4407], ["N", 0.6667, 0.3333, 0.4407], ["N", 0.8333, 0.6667, 0.4407], ["N", 0.8333, 0.1667, 0.4407], ["Ga", 0.0, 0.5, 0.3968], ["Ga", 0.1667, 0.8333, 0.3968], ["Ga", 0.0, 0.0, 0.3968], ["Ga", 0.1667, 0.3333, 0.3968], ["Ga", 0.3333, 0.6667, 0.3968], ["Ga", 0.3333, 0.1667, 0.3968], ["Ga", 0.5, 0.5, 0.3968], ["Ga", 0.6667, 0.8333, 0.3968], ["Ga", 0.5, 0.0, 0.3968], ["Ga", 0.6667, 0.3333, 0.3968], ["Ga", 0.8333, 0.6667, 0.3968], ["Ga", 0.8333, 0.1667, 0.3968], ["N", 0.1667, 0.6667, 0.3824], ["N", 0.3333, 1.0, 0.3824], ["N", 0.1667, 0.1667, 0.3824], ["N", 0.3333, 0.5, 0.3824], ["N", 0.5, 0.8333, 0.3824], ["N", 0.5, 0.3333, 0.3824], ["N", 0.6667, 0.6667, 0.3824], ["N", 0.8333, 1.0, 0.3824], ["N", 0.6667, 0.1667, 0.3824], ["N", 0.8333, 0.5, 0.3824], ["N", 0.0, 0.8333, 0.3824], ["N", 1.0, 0.3333, 0.3824], ["H", 0.3333, 1.0, 0.3595], ["H", 0.1667, 0.1667, 0.3595], ["H", 0.3333, 0.5, 0.3595], ["H", 0.5, 0.8333, 0.3595], ["H", 0.6667, 0.6667, 0.3595], ["H", 0.6667, 0.1667, 0.3595], ["H", 0.8333, 0.5, 0.3595], ["H", 0.0, 0.8333, 0.3595], ["H", 1.0, 0.3333, 0.3595], ["Ga", 0.9968, 0.499, 0.9961], ["Ga", 0.1681, 0.8349, 0.9985], ["Ga", 0.002, 0.0032, 0.0006], ["Ga", 0.1674, 0.3372, 0.0005], ["Ga", 0.332, 0.6653, 0.9992], ["Ga", 0.3371, 0.1635, 0.0007], ["Ga", 0.5012, 0.5058, 0.0007], ["Ga", 0.6674, 0.8357, 0.9985], ["Ga", 0.5039, 0.9989, 0.0036], ["Ga", 0.6645, 0.3377, 0.0015], ["Ga", 0.8346, 0.6671, 0.9983], ["Ga", 0.8288, 0.1684, 0.0013], ["N", 0.1645, 0.6657, 0.0126], ["N", 0.3334, 0.9978, 0.0148], ["N", 0.1709, 0.1697, 0.0135], ["N", 0.3329, 0.501, 0.0148], ["N", 0.4992, 0.8281, 0.0151], ["N", 0.4965, 0.3351, 0.0143], ["N", 0.6698, 0.6702, 0.0144], ["N", 0.8347, 0.0032, 0.0141], ["N", 0.6643, 0.1712, 0.0163], ["N", 0.8353, 0.5015, 0.0142], ["N", 0.0036, 0.837, 0.0139], ["N", 0.9997, 0.3353, 0.0136], ["Ga", 0.1659, 0.6661, 0.0571], ["Ga", 0.3325, 0.999, 0.0586], ["Ga", 0.1672, 0.1672, 0.0581], ["Ga", 0.3336, 0.5005, 0.0584], ["Ga", 0.4999, 0.8313, 0.0585], ["Ga", 0.4996, 0.3338, 0.0584], ["Ga", 0.6679, 0.6677, 0.0578], ["Ga", 0.833, 0.9999, 0.0581], ["Ga", 0.6666, 0.1677, 0.0592], ["Ga", 0.8347, 0.501, 0.0578], ["Ga", 0.0004, 0.8332, 0.0577], ["Ga", 0.9999, 0.3345, 0.0577], ["N", 0.0, 0.5, 0.0727], ["N", 0.1667, 0.8333, 0.0727], ["N", 0.0, 0.0, 0.0727], ["N", 0.1667, 0.3333, 0.0727], ["N", 0.3333, 0.6667, 0.0727], ["N", 0.3333, 0.1667, 0.0727], ["N", 0.5, 0.5, 0.0727], ["N", 0.6667, 0.8333, 0.0727], ["N", 0.5, 0.0, 0.0727], ["N", 0.6667, 0.3333, 0.0727], ["N", 0.8333, 0.6667, 0.0727], ["N", 0.8333, 0.1667, 0.0727], ["Ga", 0.0, 0.5, 0.1166], ["Ga", 0.1667, 0.8333, 0.1166], ["Ga", 0.0, 0.0, 0.1166], ["Ga", 0.1667, 0.3333, 0.1166], ["Ga", 0.3333, 0.6667, 0.1166], ["Ga", 0.3333, 0.1667, 0.1166], ["Ga", 0.5, 0.5, 0.1166], ["Ga", 0.6667, 0.8333, 0.1166], ["Ga", 0.5, 0.0, 0.1166], ["Ga", 0.6667, 0.3333, 0.1166], ["Ga", 0.8333, 0.6667, 0.1166], ["Ga", 0.8333, 0.1667, 0.1166], ["N", 0.1667, 0.6667, 0.131], ["N", 0.3333, 1.0, 0.131], ["N", 0.1667, 0.1667, 0.131], ["N", 0.3333, 0.5, 0.131], ["N", 0.5, 0.8333, 0.131], ["N", 0.5, 0.3333, 0.131], ["N", 0.6667, 0.6667, 0.131], ["N", 0.8333, 1.0, 0.131], ["N", 0.6667, 0.1667, 0.131], ["N", 0.8333, 0.5, 0.131], ["N", 0.0, 0.8333, 0.131], ["N", 1.0, 0.3333, 0.131], ["Ga", 0.1667, 0.6667, 0.175], ["Ga", 0.3333, 1.0, 0.175], ["Ga", 0.1667, 0.1667, 0.175], ["Ga", 0.3333, 0.5, 0.175], ["Ga", 0.5, 0.8333, 0.175], ["Ga", 0.5, 0.3333, 0.175], ["Ga", 0.6667, 0.6667, 0.175], ["Ga", 0.8333, 1.0, 0.175], ["Ga", 0.6667, 0.1667, 0.175], ["Ga", 0.8333, 0.5, 0.175], ["Ga", 0.0, 0.8333, 0.175], ["Ga", 1.0, 0.3333, 0.175], ["N", 0.0, 0.5, 0.1893], ["N", 0.1667, 0.8333, 0.1893], ["N", 0.0, 0.0, 0.1893], ["N", 0.1667, 0.3333, 0.1893], ["N", 0.3333, 0.6667, 0.1893], ["N", 0.3333, 0.1667, 0.1893], ["N", 0.5, 0.5, 0.1893], ["N", 0.6667, 0.8333, 0.1893], ["N", 0.5, 0.0, 0.1893], ["N", 0.6667, 0.3333, 0.1893], ["N", 0.8333, 0.6667, 0.1893], ["N", 0.8333, 0.1667, 0.1893], ["Ga", 0.0, 0.5, 0.2333], ["Ga", 0.1667, 0.8333, 0.2333], ["Ga", 0.0, 0.0, 0.2333], ["Ga", 0.1667, 0.3333, 0.2333], ["Ga", 0.3333, 0.6667, 0.2333], ["Ga", 0.3333, 0.1667, 0.2333], ["Ga", 0.5, 0.5, 0.2333], ["Ga", 0.6667, 0.8333, 0.2333], ["Ga", 0.5, 0.0, 0.2333], ["Ga", 0.6667, 0.3333, 0.2333], ["Ga", 0.8333, 0.6667, 0.2333], ["Ga", 0.8333, 0.1667, 0.2333], ["N", 0.1667, 0.6667, 0.2477], ["N", 0.3333, 1.0, 0.2477], ["N", 0.1667, 0.1667, 0.2477], ["N", 0.3333, 0.5, 0.2477], ["N", 0.5, 0.8333, 0.2477], ["N", 0.5, 0.3333, 0.2477], ["N", 0.6667, 0.6667, 0.2477], ["N", 0.8333, 1.0, 0.2477], ["N", 0.6667, 0.1667, 0.2477], ["N", 0.8333, 0.5, 0.2477], ["N", 0.0, 0.8333, 0.2477], ["N", 1.0, 0.3333, 0.2477], ["H", 0.3333, 1.0, 0.2706], ["H", 0.1667, 0.1667, 0.2706], ["H", 0.3333, 0.5, 0.2706], ["H", 0.5, 0.8333, 0.2706], ["H", 0.6667, 0.6667, 0.2706], ["H", 0.6667, 0.1667, 0.2706], ["H", 0.8333, 0.5, 0.2706], ["H", 0.0, 0.8333, 0.2706], ["H", 1.0, 0.3333, 0.2706], ["O", 0.9976, 0.0073, 0.6671], ["N", 0.4998, 0.9961, 0.6749], ["N", 0.9719, 0.8157, 0.901], ["Hf", 0.0568, 0.187, 0.8004], ["N", 0.656, 0.6592, 0.9083], ["Hf", 0.3268, 0.7344, 0.8791], ["O", 0.3175, 0.9791, 0.8891], ["N", 0.6784, 0.854, 0.9558], ["Hf", 0.3903, 0.9971, 0.9333], ["O", 0.2194, 0.654, 0.7255], ["O", 0.3293, 0.1343, 0.9575], ["O", 0.1454, 0.8482, 0.837], ["Hf", 0.8517, 0.8457, 0.9365], ["O", 0.7874, 0.1742, 0.9617], ["Hf", 0.9888, 0.1372, 0.701], ["O", 0.015, 0.9807, 0.7847], ["Hf", 0.6446, 0.9378, 0.8195], ["O", 0.1848, 0.8398, 0.9558], ["Hf", 0.1295, 0.9631, 0.872], ["O", 0.6407, 0.8167, 0.6722], ["Hf", 0.2132, 0.0483, 0.7611], ["N", 0.6368, 0.7852, 0.7875], ["O", 0.1176, 0.3486, 0.8962], ["O", 0.8357, 0.6703, 0.6725], ["O", 0.175, 0.8488, 0.672], ["N", 0.1539, 0.6552, 0.9042], ["O", 0.3913, 0.5502, 0.7885], ["Hf", 0.5196, 0.0828, 0.764], ["O", 0.4972, 0.5, 0.6716], ["O", 0.8024, 0.9524, 0.901], ["N", 0.5837, 0.1484, 0.9147], ["O", 0.4981, 0.8474, 0.7244], ["O", 0.3046, 0.6578, 0.6718], ["Hf", 0.0621, 0.4927, 0.8176], ["Hf", 0.6599, 0.9845, 0.699], ["Hf", 0.7552, 0.4917, 0.7691], ["N", 0.5604, 0.4344, 0.7887], ["O", 0.275, 0.4199, 0.7235], ["O", 0.5089, 0.5287, 0.9593], ["Hf", 0.2726, 0.3284, 0.8737], ["O", 0.1577, 0.3169, 0.671], ["Zr", 0.3395, 0.3245, 0.691], ["O", 0.0944, 0.2639, 0.8417], ["N", 0.4879, 0.8624, 0.9101], ["N", 0.0253, 0.3415, 0.7846], ["Hf", 0.3008, 0.852, 0.8098], ["Hf", 0.1645, 0.4902, 0.6985], ["N", 0.5819, 0.2753, 0.8484], ["Hf", 0.5367, 0.0952, 0.8705], ["Zr", 0.7684, 0.4516, 0.8565], ["Hf", 0.0774, 0.6539, 0.7564], ["O", 0.5076, 0.9801, 0.9634], ["N", 0.9511, 0.5763, 0.7988], ["Hf", 0.8669, 0.2711, 0.7533], ["Hf", 0.7823, 0.7853, 0.8724], ["N", 0.3767, 0.0766, 0.7943], ["N", 0.1129, 0.0701, 0.7221], ["Hf", 0.6842, 0.0176, 0.9276], ["Zr", 0.5966, 0.4695, 0.9272], ["O", 0.8298, 0.7085, 0.7754], ["Hf", 0.8523, 0.5145, 0.6985], ["Zr", 0.0169, 0.8798, 0.6981], ["O", 0.0177, 0.0211, 0.9578], ["Zr", 0.9231, 0.2306, 0.8688], ["Zr", 0.8209, 0.8933, 0.7631], ["Hf", 0.3236, 0.8423, 0.6996], ["N", 0.357, 0.0059, 0.7299], ["O", 0.8467, 0.2184, 0.9086], ["O", 0.353, 0.58, 0.8973], ["O", 0.7137, 0.0892, 0.8547], ["O", 0.6559, 0.3626, 0.9601], ["O", 0.2698, 0.163, 0.8497], ["N", 0.4999, 0.9187, 0.7868], ["O", 0.8303, 0.0703, 0.7352], ["O", 0.2339, 0.6519, 0.838], ["Hf", 0.3965, 0.413, 0.7594], ["O", 0.4441, 0.9088, 0.8451], ["O", 0.3249, 0.633, 0.9575], ["O", 0.7089, 0.5296, 0.7253], ["O", 0.1719, 0.336, 0.9582], ["O", 0.2494, 0.6853, 0.7814], ["O", 0.4235, 0.441, 0.8428], ["O", 0.7681, 0.4604, 0.9031], ["O", 0.8319, 0.0566, 0.7979], ["O", 0.4408, 0.2952, 0.7262], ["O", 0.3869, 0.3398, 0.9112], ["O", 0.699, 0.2718, 0.7761], ["Zr", 0.5741, 0.6028, 0.8162], ["O", 0.0161, 0.7182, 0.7197], ["Hf", 0.4242, 0.2567, 0.8184], ["Hf", 0.505, 0.1734, 0.6978], ["N", 0.9016, 0.4656, 0.7398], ["O", 0.6549, 0.1519, 0.7241], ["O", 0.1369, 0.1232, 0.8979], ["O", 0.6228, 0.7791, 0.847], ["N", 0.7717, 0.6342, 0.8397], ["Hf", 0.4509, 0.7284, 0.7636], ["Hf", 0.1637, 0.5002, 0.9282], ["Hf", 0.0234, 0.6941, 0.9307], ["O", 0.9551, 0.9194, 0.845], ["O", 0.0027, 0.3143, 0.7169], ["O", 0.6857, 0.3444, 0.675], ["N", 0.3649, 0.1794, 0.6698], ["N", 0.8254, 0.8452, 0.7178], ["N", 0.922, 0.3973, 0.8517], ["Hf", 0.7907, 0.3298, 0.9351], ["O", 0.5234, 0.6214, 0.7353], ["N", 0.9892, 0.4908, 0.9522], ["Zr", 0.6568, 0.6674, 0.7017], ["O", 0.0036, 0.4982, 0.6729], ["Hf", 0.9606, 0.777, 0.8123], ["Hf", 0.5047, 0.6958, 0.9309], ["Hf", 0.1974, 0.1888, 0.9385], ["N", 0.8544, 0.6823, 0.9566], ["N", 0.2535, 0.2376, 0.7827], ["O", 0.1351, 0.8412, 0.7777], ["O", 0.8249, 0.1208, 0.6722]]}, "definitions": "The barrier for holes is the channel's valence edge less the insulator's, and that for electrons is the insulator's conduction edge less the channel's. By our own rule, the glass's valence edge passes over one filled level for every 20 anions, which in oxides usually puts it 0.2 to 0.7 eV under the highest, and with nitrogen can put it further. Its conduction edge passes over up to as many empty levels that are spread over fewer than ten atoms.", "run_times": ["r²SCAN and HSE06 on the channel's crystal (4 atoms): 11 s on 16 vCPUs (Intel Xeon).", "melt, quench and vibrations of the glass with PET-MAD, 6 runs (96 atoms): 1,686 to 1,730 s each on 4 vCPUs (AMD EPYC).", "r²SCAN relaxation of the glass in the DFT code, 6 runs (96 atoms): 181 to 949 s each on 16 vCPUs (AMD EPYC, Intel Xeon).", "levels of the glass in the DFT code, once with HSE06 and twice with dielectric-dependent PBE0, 6 runs (96 atoms): 407 to 654 s each on 16 vCPUs (AMD EPYC, Intel Xeon).", "melt and quench of the insulator on the channel with PET-MAD, 10 runs (285 atoms): 857 to 1,638 s each on 16 vCPUs (AMD EPYC, Intel Xeon).", "r²SCAN relaxation of the stack in the DFT code, 10 runs (375 atoms): 457 to 1,540 s each on 16 vCPUs (Intel Xeon)."]}